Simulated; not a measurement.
{"formula": "YCuOSe", "space_group": "P4/nmm", "property": "surface energy and band edges", "of": {"face": "(1 0 2)", "termination": "CuO, with Se at 0.40 Å beneath it as cut"}, "method": {"name": "r²SCAN on a slab, with HSE06 for the band edges that are marked so", "program": "dft", "known_error": "In our tests on ten faces, ionisation energies were on average 0.4 eV off in HSE06 and 0.8 in r²SCAN, and up to 1.1 and 1.7 too low (MgO), and seven faces' affinities 0.3 and 0.4 eV off on average, and up to 0.9 and 1.2; the surface energy is untested."}, "notes": ["The band edges are the crystal's own, and leave out the face's states in the gap.", "The cut breaks 8.8 Y–Se (3.20 Å), 4.4 Cu–Cu (2.74 Å), 4.4 Cu–Se (2.50 Å) and 4.4 Y–O (2.23 Å) bonds per nm², for the two new faces together.", "The Cu–Cu pairs were taken for bonds by their distances alone. Here those atoms are at most weakly bonded to each other, so those pairs are better read as contacts.", "The slab is bare and stoichiometric. A learned potential (PET-OMat) chose its cut and starting positions, from which r²SCAN relaxed it, with its middle held. A reconstruction may have been missed.", "The remaining notes are on the crystal's structure and ground state.", "r²SCAN puts Cu's and Ag's filled d levels too high, so such a compound's gap is typically 0.6 to 1.1 eV too narrow, and can close."], "structure": {"origin_choice": 2, "cell": {"a": 3.872, "c": 8.737}, "sites": [["Y", "2c", 0.25, 0.25, 0.3723], ["Cu", "2a", 0.75, 0.25, 0], ["O", "2b", 0.75, 0.25, 0.5], ["Se", "2c", 0.25, 0.25, 0.8185]], "relaxed_in": "r²SCAN", "starting_structure": "a calculated one from the Materials Cloud three-dimensional crystals database, as copied in the data set Massive Atomic Diversity", "slab": {"atoms": 48, "thickness_A": 17.4, "surface_cell": {"a": 3.87, "b": 11.67, "gamma": 90.0}}}, "values": {"surface_energy_J_per_m2": 0.68, "ionisation_energy_eV": 4.34, "electron_affinity_eV": 2.57, "ionisation_energy_hse06_eV": 4.87, "electron_affinity_hse06_eV": 2.44, "gap_at_face_eV": 1.35, "filled_surface_states_above_valence_top_eV": 0.42, "tensile_surface_stress_averaged_over_directions_N_per_m": 1.4, "outer_atoms_move_out_from_slab_middle_A": {"Cu": -0.62, "O": -0.01}}, "ground_state": {"method": "r²SCAN", "program": "dft", "energy_above_hull_meV_per_atom": 13, "magnetic_order": "none"}, "run_times": {"this_property": ["The learned potential PET-OMat, first guess at the structure, which DFT may not use (8 atoms): 10 s on 4 vCPUs (Intel Xeon).", "The learned potential PET-OMat, screening and relaxations of candidate slabs, 3 runs (at most 128 atoms): from 41 s (1 face) to 5.0 min (12 faces) on 16 vCPUs, summing to 6.6 min.", "r²SCAN relaxation in a fixed cell, 8 runs (cell with vacuum): from 15 s (32 atoms, 9 k-points, 5 steps) to 40 s (48 atoms, 10 k-points, 6 steps) on 16 vCPUs (AMD EPYC), summing to 3.4 min.", "r²SCAN single point, 11 runs: from 9 s (8 atoms, 108 k-points) to 54 s (32 atoms, 16 k-points, cell with vacuum) on 4 vCPUs (AMD EPYC), summing to 5.6 min.", "r²SCAN single point, 4 runs (cell with vacuum): from 25 s (40 atoms, 18 k-points) to 34 s (48 atoms, 16 k-points) on 16 vCPUs (AMD EPYC), summing to 1.9 min.", "r²SCAN single point with band energies, 4 runs (cell with vacuum): from 32 s (40 atoms, 18 k-points, bands at 21 k-points) to 56 s (48 atoms, 16 k-points, bands at 28 k-points) on 16 vCPUs (AMD EPYC), summing to 2.9 min.", "r²SCAN single point with band energies, 2 runs (8 atoms, bands at 1 k-point): 9 s (72 k-points) and 9 s (64 k-points) on 4 vCPUs (AMD EPYC).", "HSE06 single point with band energies (8 atoms, 72 k-points, bands at 1 k-point): 16 s on 16 vCPUs (AMD EPYC).", "HSE06 single point, 4 runs (cell with vacuum): from 4.2 min (32 atoms, 9 k-points) to 23 min (32 atoms, 8 k-points) on 16 vCPUs (AMD EPYC), summing to 42 min.", "Together these used 16 vCPU-hours.", "These runs were for 4 cuts of its faces together."]}}